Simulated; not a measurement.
{"formula": "C20H8S2", "space_group": "P2_1/c", "property": "orbital make-up of the electronic states", "method": {"name": "r²SCAN+rVV10, with Löwdin's projections of the states", "program": "our DFT code", "known_error": "In our tests on 61 crystals, our DFT code and VASP agreed within 0.05 eV on a centre and 1 point on a share nine times in ten, but another choice of orbitals often changes a share by 10 to 60% of itself, and typically moves a centre by 0.1 eV, or by 0.3 for an early metal's d and 0.7 for a metal's p."}, "notes": ["Our DFT code projects the states on free atoms' orbitals, made orthogonal by Löwdin's method, and our own script averages over energy, so counts and shares are approximate.", "A shell's centre is the mean energy of the middle 80% of its filled states, over all its element's atoms, and its marks are the means around their 10% and 90% points. Its count includes its share of the bonds, so a formally empty shell has one too.", "Energies are from the valence-band top, and states are counted down to −12 eV, or −17 for C 2p and S 3p. A shell may have gaps between its marks, so its centre is a mean and needn't be a level. Weight in a distant band can pull a mark far out, and the centre too.", "The shares of the highest filled and the lowest empty state are means over any states that are degenerate with them. Those within 0.3 eV can differ, since a flatter band nearby can outweigh that state.", "The rest of the states lies in shells that aren't named, such as most elements' outer s, or in no orbital, as between the atoms."], "caution": "The crystal's structure or ground state is in some doubt; see the notes after the results.", "values": {"filled_shells": {"C 2p": {"electrons_per_atom": 3.0, "centre_eV": null, "lower_mark_eV": null, "upper_mark_eV": -1.9}, "H 1s": {"electrons_per_atom": 0.7, "centre_eV": -6.68, "lower_mark_eV": -10.7, "upper_mark_eV": -3.9}, "S 3p": {"electrons_per_atom": 4.0, "centre_eV": -4.28, "lower_mark_eV": -8.7, "upper_mark_eV": -1.3}}, "shares_within_0.3_eV_of_the_valence_band_top_percent": {"C 2p": 98, "the rest": 1}, "shares_within_0.3_eV_of_the_conduction_band_bottom_percent": {"C 2p": 87, "S 3p": 10, "the rest": 3}, "shares_of_the_highest_filled_state_percent": {"C 2p": 99, "the rest": 1}, "shares_of_the_lowest_empty_state_percent": {"C 2p": 81, "S 3p": 15, "H 1s": 1, "the rest": 4}}, "structure": {"cell": {"a": 9.59, "b": 4.321, "c": 16.836, "beta": 116.37}, "sites": [["C", "4e", 0.023, 0.2075, 0.0713], ["C", "4e", 0.0457, 0.0897, 0.641], ["C", "4e", 0.0934, 0.4942, 0.8546], ["C", "4e", 0.1248, 0.6078, 0.4884], ["C", "4e", 0.1471, 0.095, 0.0579], ["C", "4e", 0.2042, 0.0096, 0.6966], ["C", "4e", 0.2412, 0.5958, 0.9143], ["C", "4e", 0.2591, 0.6982, 0.4836], ["C", "4e", 0.3002, 0.1731, 0.1116], ["C", "4e", 0.3281, 0.1232, 0.6829], ["H", "4e", 0.0853, 0.1658, 0.303], ["H", "4e", 0.2303, 0.648, 0.2517], ["H", "4e", 0.3412, 0.511, 0.9069], ["H", "4e", 0.4453, 0.0506, 0.7272], ["S", "4e", 0.4196, 0.5168, 0.5712]], "relaxed_in": "r²SCAN+rVV10", "starting_structure": "a measured one from the Crystallography Open Database"}, "ground_state": {"method": "r²SCAN+rVV10", "program": "our DFT code", "energy_above_hull_meV_per_atom": 160, "magnetic_order": "none"}, "notes_on_the_results": {"notes": ["Part of C 2p lies far down, among the s bands, which pull its lower mark down to −12.7 eV, and can pull its centre too, which comes out at −6.19 eV, so neither is given as a value.", "The remaining notes are on the crystal's structure and ground state.", "In our tests on crystals of molecules, so narrow a gap in r²SCAN+rVV10 was typically 25 to 40% narrower than HSE06's, which may itself be too narrow."]}, "run_times": {"this_property": ["Our DFT code, r²SCAN+rVV10 single point with density of states (60 atoms, 54 k-points, 312-point k-mesh for the density of states): 92 s on 16 vCPUs (AMD EPYC)."]}}